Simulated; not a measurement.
{"material": "P4/mmm CuAu(101) on F-43m SiC(110)", "family": "metals on semiconductors and insulators", "design": {"substrate": "SiC", "film": "CuAu", "fit": 1}, "method": "One abrupt interface between two stoichiometric slabs in vacuum, at 0 K, with the film strained to the substrate. Indices are on the axes of each space group's standard setting. Each crystal was relaxed beforehand in r²SCAN+rVV10 in VASP. The learned potential PET-MAD ranked its faces and endings, and with D3 chose the arrangement, and but for magnetic metals and some other magnets set the film's thinning and inner displacements and each slab's far face, which DFT holds as they are. r²SCAN+rVV10 in our DFT code (PAW, 480 eV, dipole correction) relaxed up to 6 Å on each side of the interface, and the same atoms of each slab alone, for up to three pairs of endings. The values are those of the pair with the highest work of separation less the cost of its two cuts, which is the potential's less what the bare slabs gain in DFT. Band edges are those of the unstrained bulk crystals in HSE06, plus any spin–orbit shift from r²SCAN in VASP, lined up by the atoms' potentials in each slab's middle, and followed to the interface along any field there.", "check_against_measurements": {"summary": "The barriers were compared with published measurements on 249 pairs, whatever face was measured and with a pair's two barriers related by its measured gap, and were 0.45 eV off for electrons and 0.53 for holes (root mean square), with the largest misses on wide gaps. Their differences between two substrates under one metal beat predicting none, though for electrons only narrowly without the gaps of over 5 eV, but those between two metals on one substrate didn't: they were 0.44 eV off against 0.38, though 70% of those measured at 0.2 eV or more had the right sign. The works were compared with those of 62 pairs, mostly from liquid drops on ceramics or glass and then raised by 28% (the median by which the solid metals' calculated surface energies exceed their liquids' measured surface tensions), and were 0.76 J/m² too high on average, most of all on nitrides, SiC and diamond, and their differences were worse than predicting none (1.04 against 0.54 J/m²). The dipole is unchecked. Where two metals' barriers were calculated to differ by 0.65 eV or more, the measured difference was typically a third of that, so a ranking of metals is the calculation's, and may not hold in real contacts. The 25 electron barriers that were calculated at 0.6 eV or less, with 1.5 eV or more for holes, were 0.5 eV too low on average. About a fifth of the library was added after this comparison: most of its magnets, ordered alloys and semimetals, every crystal of over 24 atoms, and those with Pr, Nd or a noble gas. Eleven electron barriers with those metals, seven of them Cr's, were then 0.77 eV off, or 0.43 without Cr on BN, which was 2.2 eV too low. Three more were stopped unfinished.", "properties": {"electron barrier": {"bar": "missed, with an error in a change of substrate of 0.63 eV, against a bar of 0.40 and 1.31 for predicting no change", "least_change_taken_as_resolved": "0.65 eV"}, "hole barrier": {"bar": "missed, with an error in a change of substrate of 0.80 eV, against a bar of 0.40 and 1.71 for predicting no change", "least_change_taken_as_resolved": "0.8 eV"}}, "failed": {"a barrier's change between two metals on one substrate": "an error of 0.44 eV, against a bar of 0.40 and 0.38 for predicting no change", "work of separation": "an error in a change of 1.04 J/m², against a bar of 0.45 and 0.54 for predicting no change"}}, "warnings": ["Nothing tests how far the two crystals would react in time, or whether this interface could be grown. Other faces, endings or oxygen contents can give very different values."], "caution": "Some of these results are doubtful; see the notes after them.", "substrate": {"formula": "SiC", "space_group": "F-43m", "face": "(110)", "cells_in_the_ending": 1, "outer_planes_before_relaxing": "SiC, SiC at 1.5 Å", "on_the_relaxed_bare_face": "each element's outermost atom lies at a depth of 0.0 Å for C and 0.2 Å for Si", "hse06_gap_eV": 2.22, "r2scan_rvv10_gap_without_spin_orbit_coupling_eV": 1.68, "spin_orbit_coupling_included": false, "bare_ionisation_energy_eV": 6.72, "bare_electron_affinity_eV": 4.49}, "film": {"formula": "CuAu", "space_group": "P4/mmm", "face": "(101)", "cells_in_the_ending": 1, "outer_planes_before_relaxing": "CuAu, CuAu at 2.2 Å", "on_the_relaxed_bare_face": "each element's outermost atom lies at a depth of 0.0 Å for Au and 0.1 Å for Cu", "note": "The lattice lengths are the unstrained crystal's, and the bare levels the strained film's.", "bare_work_function_eV": 4.98}, "fit": "6 cells of CuAu(101) on 6 of SiC(110), with [010] along [001], in 80.3 Å² and 216 atoms; the film is strained by +2.8% and +0.1% in the plane and −0.9% along its normal", "values": {"electron_barrier_eV": 0.69, "hole_barrier_eV": 1.53, "work_of_separation_J_per_m2": 2.36, "shortest_distance_across_A": 2.02, "interface_dipole_eV": -0.2}, "standard_errors": {}, "definitions": {"electron_barrier_eV": "The substrate's conduction edge less the Fermi level.", "hole_barrier_eV": "The Fermi level less the substrate's valence edge.", "work_of_separation_J_per_m2": "The energy to part the interface into two relaxed slabs, with the film still strained.", "shortest_distance_across_A": "The shortest distance between an atom of the substrate and one of the film.", "interface_dipole_eV": "How far joining raises the film's levels against the substrate's, from where a common vacuum level puts them."}, "search": ["the learned potential PET-MAD, with D3's dispersion, relaxed 32 placings, and has a work of separation of 2.45 J/m² for this one", "SiC ends, before relaxing and in one cell of its face, in SiC, SiC at 1.5 Å", "CuAu ends, before relaxing and in one cell of its face, in CuAu, CuAu at 2.2 Å", "CuAu's (101) is (111) on the fcc-like axes that are often used for it"], "other_endings": [], "bonding": "shortest distance across 2.02 Å (Cu–C, the film's atom first); contacts within 1.17 times their covalent radii and 0.7 Å of both atoms' shortest: Cu–C 3.7 per nm² at 2.02–2.17 Å, Au–C 3.7 per nm² at 2.20–2.27 Å, Cu–Si 6.2 per nm² at 2.33–2.69 Å, Au–Si 7.5 per nm² at 2.38–2.76 Å", "structure": {"cell_A": [[0.0, 8.701, 0.0], [-9.228, 0.0, 0.0], [0.0, 0.0, 43.2]], "symbols": "Si C Si C Si C Si C Si C Si C Si C Si C Si C Si C Si C Si C Si C Si C Si C Si C Si C Si C Si C Si C Si C Si C Si C Si C Si C Si C Si C Si C Si C Si C Si C Si C Si C Si C Si C Si C Si C Si C Si C Si C Si C Si C Si C Si C Si C Si C Si C Si C Si C Si C Si C Si C Si C Si C Si C Si C Si C Si C Si C Si C Si C Si C Si C Si C Si C Si C Si C Si C Si C Si C Si C Si C Cu Au Cu Au Cu Au Cu Au Cu Au Cu Au Cu Au Cu Au Cu Au Cu Au Cu Au Cu Au Cu Au Cu Au Cu Au Cu Au Cu Au Cu Au Cu Au Cu Au Cu Au Cu Au Cu Au Cu Au Cu Au Cu Au Cu Au Cu Au Cu Au Cu Au Cu Au Cu Au Cu Au Cu Au Cu Au Cu Au", "substrate_atoms": 144, "positions_from_the_learned_potential_A": [[-4.62, 1.95, 6.9], [-6.15, 1.13, 6.67], [-6.15, 0.0, 8.14], [-4.62, 3.29, 8.17], [-4.62, 2.17, 9.74], [-6.15, 1.08, 9.72], [-6.15, 0.0, 11.26], [-4.62, 3.27, 11.26], [-4.61, 2.18, 12.8], [-6.15, 1.09, 12.8], [-6.15, 0.0, 14.34], [-4.61, 3.26, 14.34], [-4.61, 2.18, 15.87], [-6.15, 1.09, 15.87], [-6.15, 0.0, 17.41], [-4.61, 3.26, 17.41], [-4.62, 2.18, 18.95], [-6.15, 1.09, 18.95], [-6.15, 8.69, 20.48], [-4.62, 3.27, 20.49], [-4.61, 2.16, 22.03], [-6.16, 1.11, 22.0], [-6.17, 8.7, 23.5], [-4.57, 3.24, 23.53], [-4.62, 6.3, 6.9], [-6.15, 5.48, 6.67], [-6.15, 4.35, 8.14], [-4.62, 7.64, 8.17], [-4.62, 6.52, 9.74], [-6.15, 5.43, 9.72], [-6.15, 4.35, 11.26], [-4.62, 7.62, 11.26], [-4.61, 6.53, 12.8], [-6.15, 5.44, 12.8], [-6.15, 4.35, 14.34], [-4.61, 7.61, 14.34], [-4.61, 6.53, 15.87], [-6.15, 5.44, 15.87], [-6.15, 4.35, 17.41], [-4.61, 7.61, 17.41], [-4.61, 6.52, 18.95], [-6.15, 5.44, 18.95], [-6.16, 4.36, 20.48], [-4.61, 7.6, 20.49], [-4.61, 6.51, 22.05], [-6.16, 5.46, 22.04], [-6.13, 4.24, 23.46], [-4.64, 7.67, 23.5], [-1.54, 1.95, 6.9], [-3.08, 1.13, 6.67], [-3.08, 0.0, 8.14], [-1.54, 3.29, 8.17], [-1.54, 2.17, 9.74], [-3.08, 1.08, 9.72], [-3.08, 0.0, 11.26], [-1.54, 3.27, 11.26], [-1.54, 2.18, 12.8], [-3.08, 1.09, 12.8], [-3.08, 0.0, 14.34], [-1.54, 3.26, 14.34], [-1.54, 2.18, 15.87], [-3.08, 1.09, 15.87], [-3.08, 0.0, 17.41], [-1.54, 3.26, 17.41], [-1.54, 2.17, 18.94], [-3.08, 1.09, 18.94], [-3.08, 8.69, 20.47], [-1.54, 3.27, 20.46], [-1.53, 2.16, 21.98], [-3.08, 1.1, 21.98], [-3.09, 8.65, 23.44], [-1.51, 3.22, 23.48], [-1.54, 6.3, 6.9], [-3.08, 5.48, 6.67], [-3.08, 4.35, 8.14], [-1.54, 7.64, 8.17], [-1.54, 6.52, 9.74], [-3.08, 5.43, 9.72], [-3.08, 4.35, 11.26], [-1.54, 7.62, 11.26], [-1.54, 6.53, 12.8], [-3.08, 5.44, 12.8], [-3.08, 4.35, 14.34], [-1.54, 7.61, 14.34], [-1.54, 6.53, 15.87], [-3.08, 5.44, 15.87], [-3.08, 4.35, 17.41], [-1.54, 7.61, 17.41], [-1.54, 6.52, 18.94], [-3.08, 5.44, 18.94], [-3.08, 4.35, 20.48], [-1.54, 7.61, 20.48], [-1.54, 6.51, 22.03], [-3.07, 5.44, 22.03], [-3.04, 4.26, 23.5], [-1.55, 7.67, 23.44], [-7.69, 1.95, 6.9], [-0.0, 1.13, 6.67], [-0.0, 0.0, 8.14], [-7.69, 3.29, 8.17], [-7.69, 2.17, 9.74], [-0.0, 1.08, 9.72], [-0.0, 0.0, 11.26], [-7.69, 3.27, 11.26], [-7.69, 2.18, 12.8], [0.0, 1.09, 12.8], [-9.23, 0.0, 14.34], [-7.69, 3.26, 14.34], [-7.69, 2.18, 15.87], [-9.23, 1.09, 15.87], [-9.23, 0.0, 17.41], [-7.69, 3.26, 17.41], [-7.69, 2.18, 18.95], [-9.23, 1.09, 18.94], [-9.22, 8.69, 20.46], [-7.69, 3.27, 20.47], [-7.69, 2.17, 22.01], [-9.22, 1.11, 21.96], [-0.05, 8.7, 23.44], [-7.68, 3.27, 23.5], [-7.69, 6.3, 6.9], [-0.0, 5.48, 6.67], [-0.0, 4.35, 8.14], [-7.69, 7.64, 8.17], [-7.69, 6.52, 9.74], [-0.0, 5.43, 9.72], [-0.0, 4.35, 11.26], [-7.69, 7.62, 11.26], [-7.69, 6.53, 12.8], [0.0, 5.44, 12.8], [-9.23, 4.35, 14.34], [-7.69, 7.61, 14.34], [-7.69, 6.53, 15.87], [-9.23, 5.44, 15.87], [-9.23, 4.35, 17.41], [-7.69, 7.61, 17.41], [-7.69, 6.53, 18.96], [-9.23, 5.44, 18.94], [-9.22, 4.36, 20.48], [-7.69, 7.6, 20.5], [-7.7, 6.54, 22.09], [-9.23, 5.46, 22.02], [-9.22, 4.26, 23.46], [-7.72, 7.68, 23.61], [-3.5, 6.08, 36.47], [-5.84, 7.53, 36.53], [-6.19, 6.08, 34.33], [-3.88, 7.53, 34.3], [-4.28, 6.08, 32.14], [-6.59, 7.53, 32.14], [-7.08, 6.07, 29.94], [-4.75, 7.54, 30.0], [-5.29, 6.08, 27.92], [-7.53, 7.5, 27.7], [-7.87, 6.4, 25.17], [-5.13, 7.34, 25.67], [-8.11, 6.08, 36.47], [-1.23, 7.53, 36.53], [-1.57, 6.08, 34.33], [-8.5, 7.53, 34.3], [-8.89, 6.08, 32.14], [-1.97, 7.53, 32.14], [-2.46, 6.08, 29.96], [-0.12, 7.57, 29.97], [-0.68, 6.22, 27.87], [-2.99, 7.51, 27.82], [-3.24, 5.6, 25.45], [-1.34, 7.45, 25.62], [-3.5, 0.28, 36.47], [-5.84, 1.73, 36.53], [-6.19, 0.28, 34.33], [-3.88, 1.73, 34.3], [-4.28, 0.28, 32.14], [-6.59, 1.73, 32.14], [-7.06, 0.28, 29.93], [-4.77, 1.72, 29.97], [-5.27, 0.28, 27.78], [-7.57, 1.71, 27.75], [-8.16, 0.24, 25.55], [-5.82, 1.49, 25.48], [-8.11, 0.28, 36.47], [-1.23, 1.73, 36.53], [-1.57, 0.28, 34.33], [-8.5, 1.73, 34.3], [-8.89, 0.28, 32.14], [-1.97, 1.73, 32.14], [-2.44, 0.28, 29.95], [-0.15, 1.72, 29.94], [-0.65, 0.31, 27.62], [-2.91, 1.78, 27.81], [-3.38, 0.52, 25.68], [-1.15, 1.78, 25.22], [-3.5, 3.18, 36.47], [-5.84, 4.63, 36.53], [-6.19, 3.18, 34.33], [-3.88, 4.63, 34.3], [-4.28, 3.18, 32.14], [-6.59, 4.63, 32.14], [-7.08, 3.17, 29.93], [-4.75, 4.6, 29.97], [-5.28, 3.12, 27.77], [-7.68, 4.62, 27.77], [-7.95, 2.95, 25.46], [-5.85, 4.74, 25.79], [-8.11, 3.18, 36.47], [-1.23, 4.63, 36.53], [-1.57, 3.18, 34.33], [-8.5, 4.63, 34.3], [-8.89, 3.18, 32.14], [-1.97, 4.63, 32.14], [-2.45, 3.18, 29.99], [-0.17, 4.63, 29.95], [-0.64, 3.06, 27.72], [-2.89, 4.58, 27.78], [-3.76, 3.05, 25.5], [-0.69, 4.78, 25.75]], "relaxed_positions_A": [[-4.62, 1.95, 6.9], [-6.15, 1.13, 6.67], [-6.15, 0.0, 8.14], [-4.62, 3.29, 8.17], [-4.62, 2.17, 9.74], [-6.15, 1.08, 9.72], [-6.15, 0.0, 11.26], [-4.62, 3.27, 11.26], [-4.61, 2.18, 12.8], [-6.15, 1.09, 12.8], [-6.15, 0.0, 14.34], [-4.61, 3.26, 14.34], [-4.61, 2.18, 15.87], [-6.15, 1.09, 15.87], [-6.15, 0.0, 17.41], [-4.61, 3.26, 17.41], [-4.62, 2.18, 18.95], [-6.15, 1.08, 18.95], [-6.15, 8.69, 20.49], [-4.62, 3.27, 20.5], [-4.61, 2.16, 22.04], [-6.16, 1.11, 22.01], [-6.17, 8.7, 23.52], [-4.57, 3.26, 23.52], [-4.62, 6.3, 6.9], [-6.15, 5.48, 6.67], [-6.15, 4.35, 8.14], [-4.62, 7.64, 8.17], [-4.62, 6.52, 9.74], [-6.15, 5.43, 9.72], [-6.15, 4.35, 11.26], [-4.62, 7.62, 11.26], [-4.61, 6.53, 12.8], [-6.15, 5.44, 12.8], [-6.15, 4.35, 14.34], [-4.61, 7.61, 14.34], [-4.61, 6.53, 15.87], [-6.15, 5.44, 15.87], [-6.15, 4.35, 17.41], [-4.61, 7.61, 17.41], [-4.61, 6.52, 18.95], [-6.15, 5.44, 18.95], [-6.16, 4.36, 20.5], [-4.61, 7.6, 20.5], [-4.61, 6.51, 22.07], [-6.15, 5.46, 22.06], [-6.14, 4.25, 23.49], [-4.64, 7.68, 23.51], [-1.54, 1.95, 6.9], [-3.08, 1.13, 6.67], [-3.08, 0.0, 8.14], [-1.54, 3.29, 8.17], [-1.54, 2.17, 9.74], [-3.08, 1.08, 9.72], [-3.08, 0.0, 11.26], [-1.54, 3.27, 11.26], [-1.54, 2.18, 12.8], [-3.08, 1.09, 12.8], [-3.08, 0.0, 14.34], [-1.54, 3.26, 14.34], [-1.54, 2.18, 15.87], [-3.08, 1.09, 15.87], [-3.08, 0.0, 17.41], [-1.54, 3.26, 17.41], [-1.54, 2.18, 18.94], [-3.08, 1.09, 18.95], [-3.08, 8.68, 20.48], [-1.54, 3.27, 20.47], [-1.54, 2.16, 21.99], [-3.08, 1.1, 21.99], [-3.08, 8.67, 23.46], [-1.52, 3.22, 23.48], [-1.54, 6.3, 6.9], [-3.08, 5.48, 6.67], [-3.08, 4.35, 8.14], [-1.54, 7.64, 8.17], [-1.54, 6.52, 9.74], [-3.08, 5.43, 9.72], [-3.08, 4.35, 11.26], [-1.54, 7.62, 11.26], [-1.54, 6.53, 12.8], [-3.08, 5.44, 12.8], [-3.08, 4.35, 14.34], [-1.54, 7.61, 14.34], [-1.54, 6.53, 15.87], [-3.08, 5.44, 15.87], [-3.08, 4.35, 17.41], [-1.54, 7.61, 17.41], [-1.54, 6.52, 18.95], [-3.08, 5.44, 18.95], [-3.08, 4.34, 20.49], [-1.54, 7.6, 20.49], [-1.54, 6.51, 22.04], [-3.07, 5.44, 22.04], [-3.04, 4.28, 23.53], [-1.55, 7.68, 23.45], [-7.69, 1.95, 6.9], [-0.0, 1.13, 6.67], [-0.0, 0.0, 8.14], [-7.69, 3.29, 8.17], [-7.69, 2.17, 9.74], [-0.0, 1.08, 9.72], [-0.0, 0.0, 11.26], [-7.69, 3.27, 11.26], [-7.69, 2.18, 12.8], [0.0, 1.09, 12.8], [-9.23, 0.0, 14.34], [-7.69, 3.26, 14.34], [-7.69, 2.18, 15.87], [-9.23, 1.09, 15.87], [-9.23, 0.0, 17.41], [-7.69, 3.26, 17.41], [-7.69, 2.18, 18.95], [-9.23, 1.09, 18.95], [-9.22, 8.69, 20.47], [-7.69, 3.27, 20.48], [-7.69, 2.18, 22.02], [-9.22, 1.11, 21.97], [-0.04, 8.7, 23.46], [-7.68, 3.29, 23.48], [-7.69, 6.3, 6.9], [-0.0, 5.48, 6.67], [-0.0, 4.35, 8.14], [-7.69, 7.64, 8.17], [-7.69, 6.52, 9.74], [-0.0, 5.43, 9.72], [-0.0, 4.35, 11.26], [-7.69, 7.62, 11.26], [-7.69, 6.53, 12.8], [0.0, 5.44, 12.8], [-9.23, 4.35, 14.34], [-7.69, 7.61, 14.34], [-7.69, 6.53, 15.87], [-9.23, 5.44, 15.87], [-9.23, 4.35, 17.41], [-7.69, 7.61, 17.41], [-7.69, 6.53, 18.96], [-9.23, 5.44, 18.95], [-9.23, 4.35, 20.49], [-7.69, 7.6, 20.5], [-7.7, 6.54, 22.09], [-9.23, 5.45, 22.05], [-9.22, 4.26, 23.5], [-7.72, 7.68, 23.59], [-3.5, 6.09, 36.49], [-5.85, 7.54, 36.56], [-6.19, 6.09, 34.36], [-3.89, 7.54, 34.32], [-4.29, 6.09, 32.16], [-6.59, 7.54, 32.16], [-7.08, 6.08, 29.95], [-4.74, 7.55, 30.02], [-5.32, 6.1, 27.94], [-7.57, 7.53, 27.7], [-7.8, 6.43, 25.2], [-5.14, 7.35, 25.66], [-8.12, 6.09, 36.49], [-1.24, 7.54, 36.56], [-1.58, 6.09, 34.36], [-8.5, 7.54, 34.32], [-8.9, 6.09, 32.16], [-1.98, 7.54, 32.16], [-2.46, 6.08, 29.96], [-0.1, 7.59, 30.01], [-0.72, 6.25, 27.92], [-3.03, 7.52, 27.78], [-3.18, 5.65, 25.44], [-1.26, 7.49, 25.62], [-3.5, 0.29, 36.49], [-5.85, 1.74, 36.56], [-6.19, 0.29, 34.36], [-3.89, 1.74, 34.32], [-4.29, 0.29, 32.16], [-6.59, 1.74, 32.16], [-7.07, 0.29, 29.96], [-4.78, 1.73, 29.98], [-5.29, 0.28, 27.8], [-7.56, 1.74, 27.77], [-8.17, 0.32, 25.58], [-5.8, 1.48, 25.47], [-8.12, 0.29, 36.49], [-1.24, 1.74, 36.56], [-1.58, 0.29, 34.36], [-8.5, 1.74, 34.32], [-8.9, 0.29, 32.16], [-1.98, 1.74, 32.16], [-2.44, 0.28, 29.96], [-0.17, 1.73, 29.96], [-0.67, 0.33, 27.65], [-2.93, 1.79, 27.84], [-3.36, 0.51, 25.71], [-1.16, 1.77, 25.2], [-3.5, 3.19, 36.49], [-5.85, 4.64, 36.56], [-6.19, 3.19, 34.36], [-3.89, 4.64, 34.32], [-4.29, 3.19, 32.16], [-6.59, 4.64, 32.16], [-7.09, 3.2, 29.95], [-4.76, 4.62, 29.99], [-5.28, 3.14, 27.79], [-7.7, 4.65, 27.77], [-7.94, 2.94, 25.45], [-5.82, 4.73, 25.8], [-8.12, 3.19, 36.49], [-1.24, 4.64, 36.56], [-1.58, 3.19, 34.36], [-8.5, 4.64, 34.32], [-8.9, 3.19, 32.16], [-1.98, 4.64, 32.16], [-2.47, 3.2, 30.01], [-0.18, 4.64, 29.97], [-0.65, 3.07, 27.73], [-2.91, 4.59, 27.76], [-3.72, 3.05, 25.51], [-0.64, 4.81, 25.78]], "largest_force_eV_per_A": 0.015}, "notes_on_the_results": {"known_limit": "Against measurements of liquid metals on crystals with a gap, this method's works of separation did worse than predicting no change. They are those of ideal, clean faces, and can be many times the measured ones, above all on diamond, SiC and nitrides. Our DFT code often warns that a k-mesh, which is shifted off Γ, lacks the crystal's symmetry. For 107 bulk crystals with that warning, the HSE06 gaps were within 0.1 eV of VASP's. Its effect on the slabs is untested. ", "warnings": ["Alone, the slab of SiC has states deep in its gap, as a face that isn't fully reconstructed does. Its bare levels, the dipole and the work may therefore be far from a real surface's, and so may the line-up where the crystals hardly bond.", "The calculated cell of CuAu differs in shape from its measured one by over 5%, so the fit and the strains may not be the real crystal's."]}, "run_times": ["structure search with the learned potential PET-MAD and D3 (216 atoms): 628 s on 16 vCPUs (AMD EPYC).", "r²SCAN+rVV10 potentials and edges of a bulk crystal in our DFT code (2 atoms): 6 s on 16 vCPUs (Intel Xeon).", "HSE06 band edges of a bulk crystal in our DFT code (2 atoms): 8 s on 16 vCPUs (Intel Xeon).", "r²SCAN+rVV10 relaxation of a slab in our DFT code, 3 runs (72 to 216 atoms): 67 to 617 s each on 16 vCPUs (AMD EPYC, Intel Xeon).", "r²SCAN+rVV10 single point of a slab in our DFT code, 3 runs (72 to 216 atoms): 70 to 988 s each on 16 vCPUs (AMD EPYC, Intel Xeon)."]}